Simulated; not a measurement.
{"formula": "Ca3In4Al2", "space_group": "C2/m", "property": "plasma frequency and Fermi velocity", "method": {"name": "r²SCAN", "program": "The DFT code and BoltzTraP2 26.3.1", "known_error": "In our tests on 28 metals, its plasma frequencies missed the measured ones by 13% in the median and were mostly too high, most of all in the magnets Fe and FeSn, at 1.7 and 2.6 times the measured."}, "notes": ["BoltzTraP2 interpolated the bands from 2017 irreducible k-points. The sums over the Fermi surface are at 300 K, without spin–orbit coupling. The plasma frequency is Drude's, unscreened. All electrons are taken to have one mean free path λ, which isn't calculated. Correlations that make electrons heavier are left out."], "values": {"plasma_frequency_eV": 3.16, "rms_fermi_velocity_1e5_m_per_s": 4.9, "resistivity_times_mean_free_path_1e-16_ohm_m2": 26.8, "lowest_plasma_frequency_eV": 2.64, "highest_plasma_frequency_eV": 3.75, "resistivity_times_mean_free_path_along_best_axis_1e-16_ohm_m2": 20.5, "resistivity_times_mean_free_path_along_worst_axis_1e-16_ohm_m2": 34.1}, "structure": {"cell": {"a": 11.462, "b": 4.781, "c": 9.127, "beta": 111.6}, "sites": [["Ca", "2a", 0, 0, 0], ["Ca", "4i", 0.3244, 0, 0.3344], ["In", "4i", 0.0709, 0, 0.4027], ["In", "4i", 0.3122, 0, 0.9769], ["Al", "4i", 0.4152, 0, 0.743]], "relaxed_in": "r²SCAN", "starting_structure": "a calculated one from the Alexandria database"}, "ground_state": {"method": "r²SCAN", "program": "dft", "energy_above_hull_meV_per_atom": 77, "magnetic_order": "none"}, "notes_on_the_results": {"notes": ["The plasma frequency is 3.75 eV normal to the bc plane, 2.97 along b and 2.64 along c, with a root mean square of 3.16. On their own k-mesh, these sums have 0.41 states per eV and atom at the Fermi level.", "The resistivity times λ is 20.5 × 10⁻¹⁶ Ω m² normal to the bc plane, 29.3 along b and 34.1 along c, with a harmonic mean of 26.8."]}, "run_times": {"this_property": ["r²SCAN single point with band energies, 7 runs (9 atoms, 192 k-points): from 14 s (bands at 104 k-points) to 37 s (bands at 2,017 k-points) on 16 vCPUs (AMD EPYC), summing to 2.5 min.", "BoltzTraP2, band interpolation and Boltzmann transport, 4 runs (9 atoms, 5 bands): from 4 s (104 irreducible k-points) to 20 s (2,017 irreducible k-points) on 4 vCPUs (AMD EPYC), summing to 34 s.", "Together these used 43 vCPU-minutes."]}}